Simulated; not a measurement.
{"step": "cyclo[C(CC)CHCHC(CH)CHCH]* → cyclo[C(C)CHCHC(CC)CHCH]* + H*", "face": "Ru(0001)", "about": "Part of a network of reactions for the thermal atomic layer deposition of Ru on itself. The slab was cut from the crystal at rev-vdW-DF2's lattice (a = 2.711, c = 4.276 Å), and is 6.4 Å thick, with its lowest 50% of atoms held. In rev-vdW-DF2's tests of this slab with Cl, CO and an adatom, a finer k-mesh than the energies' moved an energy of adsorption by up to 0.01 eV (0.5%), a wider cell (where the site was the same) by 0.01 eV (0.6%), and more held layers by 0.07 eV (3.3%), where the percentages are of those energies' mean size.", "method": "Plane-wave PAW DFT in our DFT code. rev-vdW-DF2 made the structures and vibrations, from starts that learned potentials proposed, and r²SCAN+rVV10, optB88-vdW and RPBE are single points on those structures. optB88-vdW is close kin to rev-vdW-DF2, so their agreement shows little, and RPBE has no dispersion, so it binds large fragments too weakly. A star marks what is adsorbed. Each fragment is alone in its cell on a clean face, where a film that grows is crowded and rough. Energies are electronic, with no zero-point energy unless they say so. The slab is Ru64, with its lowest 32 atoms held, in a cell of 1.02 nm² by 22.5 Å, with a dipole correction. Its k-mesh is 2×2 shifted for structures and 3×3 shifted for energies, which are extrapolated from a Gaussian smearing of 0.2 eV. Each energy had a search for lower electronic states. rev-vdW-DF2's also tested for a magnet, and the other methods have spin only where it found one. Wavenumbers are with the slab held still, so by the reduced mass the stretch of a bond to one of its atoms is too low, by up to about half where that atom is much the lighter. Reactants and products are each at their lowest found, and apart, from runs that aren't among those timed here. Atoms count as bonded within 1.22 times the sum of their covalent radii plus 0.1 Å, and hollows of different stacking aren't told apart.", "search": "The learned potential PET-MAD began 18 scans and 40 guesses with the bonds half made, and refined the lowest, which it also tried at 24 other places. Another learned potential climbed from 32 copies of the lowest tops. DFT tried 1 of the lowest paths, and a lower one may exist. Moves between sites and conformers are taken to be faster than the step. One calculator jumped between all these structures, which is the likely cause of any warning on its trajectory's energy.", "known_errors": ["Against 15 barriers of small molecules on Ru, Rh, Ir and NiAl, derived from measurements (three are those of functionals that match molecular beams, one of them RPBE), the mean absolute error was 0.41 eV (46% of the mean size) in rev-vdW-DF2, 0.50 (55%) in r²SCAN+rVV10, 0.35 (39%) in optB88-vdW and 0.16 (18%) in RPBE. On average rev-vdW-DF2 put the 7 from the gas 0.56 eV (77%) too low, the 5 splittings on the surface 0.29 eV (31%) too low and the 3 recombinations 0.28 eV (22%) too high. In rev-vdW-DF2, 29 differences between them of over 0.2 eV (0.87 on average) were 58% off, and 86% had the right sign. So rev-vdW-DF2 missed our pass mark (0.2 eV and 25%, with differences under 50% off and 85% right in sign). RPBE met it. Trends between faces are barely tested. No measured case had a halogen, a precursor or a large ligand, or was on Mo or a silicide.", "A random 162 steps were searched again on PET-MAD alone, about three times as hard and from another seed. In rev-vdW-DF2 its top was over 0.1 eV lower (about 14% of a typical barrier) in 24, and that much higher in 11. Only 10 of the lower ones were converged saddles that lead to the products, and those were at most 0.5 eV lower.", "As a test of the program alone, VASP made r²SCAN+rVV10 single points on the same structures for 1099 steps of smaller fragments without spin. Its barriers differed from our DFT code's by a mean 0.004 eV (0.6% of their mean size), and by at most 0.03."], "outcome": "The top is a saddle that was converged on DFT's forces, with a negative curvature along its mode. DFT relaxations from its two sides gave the structures before and after it. Those could stop at 0.05 eV/Å, so either may be a shelf and no true minimum.", "reaction_energy_eV": {"rev-vdW-DF2": -0.2, "r²SCAN+rVV10": -0.22, "optB88-vdW": -0.14, "RPBE": -0.16, "range": "0.08 eV, 44% of their mean size (0.08 eV without RPBE)", "signs": "agree"}, "in_rev-vdW-DF2": {"apart": {"cyclo[C(CC)CHCHC(CH)CHCH]*": "C to 3 Ru (×3); C to 1 Ru (×6)", "cyclo[C(C)CHCHC(CC)CHCH]*": "C to 3 Ru (×3); C to 1 Ru (×6)", "H*": "H to 3 Ru"}, "along_the_path": {"before": {"eV_against_the_top_on_the_structures_mesh": -0.38, "parting_C9–H10_Å": 1.14, "bonded": "C to 3 Ru (×3); C to 1 Ru (×6)"}, "top": {"eV_against_the_top_on_the_structures_mesh": 0.0, "parting_C9–H10_Å": 1.64, "bonded": "C to 3 Ru (×3); C to 1 Ru (×6); H to 1 Ru"}, "after": {"eV_against_the_top_on_the_structures_mesh": -0.5, "parting_C9–H10_Å": 2.86, "bonded": "C to 3 Ru (×3); C to 1 Ru (×6); H to 3 Ru"}}, "at_the_top": {"bonds_to_the_slab_Å": {"C1–Ru(s)": [2.06, 2.09, 2.13], "C2–Ru(s)": [2.19, 2.26, 2.34], "C3–Ru(s)": [2.16], "C4–Ru(s)": [2.37], "C6–Ru(s)": [2.26], "C8–Ru(s)": [2.12], "C9–Ru(s)": [2.01, 2.07, 2.08], "H10–Ru(s)": [1.68], "C11–Ru(s)": [2.41], "C13–Ru(s)": [2.28]}, "own_bonds_Å": {"C1–C2": 1.38, "C2–C3": 1.47, "C3–C4": 1.45, "C4–C6": 1.45, "C6–C8": 1.49, "C8–C9": 1.47, "C8–C11": 1.45, "C3–C13": 1.49, "C11–C13": 1.45}, "bader_charge_e": -1.5, "bader_charges_e": {"C1": -0.4, "C2": -0.37, "C3": -0.03, "C4": -0.09, "C6": -0.1, "C8": -0.07, "C9": -0.44, "C11": -0.1, "C13": -0.1}, "work_function_eV": {"clean": 5.3, "with_it": 4.59}, "d_band_centre_of_the_bonded_atoms_when_clean_eV": -1.46, "largest_move_of_a_slab_atom_Å": 0.15, "wavenumbers_cm-1": "782i 133 186 215 279 287 326 352 388 410 435 460 466 495 516 544 567 596 616 660 716 738 786 816 840 932 988 1002 1061 1143 1195 1230 1279 1305 1324 1359 1430 1786 3007 3012 3030 3035", "structure_Å": "C1 0.00 0.00 1.40; C2 0.05 -1.36 1.62; C3 0.34 -2.72 2.08; C4 -0.73 -3.70 2.15; H5 -1.73 -3.33 2.42; C6 -0.52 -5.13 2.15; H7 -1.20 -5.75 2.75; C8 0.89 -5.60 2.01; C9 1.15 -6.88 1.33; H10 2.57 -7.55 1.81; C11 1.97 -4.63 2.14; H12 2.96 -5.00 2.42; C13 1.75 -3.20 2.17; H14 2.46 -2.57 2.72; Ru(s) -0.07 1.64 0.15; Ru(s) 1.38 -0.70 0.01; Ru(s) -1.49 -0.74 0.08; Ru(s) -0.07 -3.02 -0.03; Ru(s) -1.39 -5.38 0.08; Ru(s) 1.30 -5.35 -0.06; Ru(s) -0.14 -7.79 0.09; Ru(s) 2.63 -7.72 0.14; Ru(s) 2.64 -3.06 0.08"}}, "run_times": ["a search for a fragment's poses with the learned potential PET-MAD (78 atoms): 586 s on 16 vCPUs (AMD EPYC).", "a search for a step's saddles with the learned potential PET-MAD (78 atoms): 423 s on 16 vCPUs (AMD EPYC).", "rev-vdW-DF2 search for a saddle and its ends in our DFT code, with the learned potential PET-MAD choosing the steps (78 atoms): 384 s on 16 vCPUs (AMD EPYC).", "rev-vdW-DF2 relaxation of a slab in our DFT code (64 atoms): 29 s on 16 vCPUs (AMD EPYC).", "rev-vdW-DF2 single point on a slab in our DFT code, with a search for lower electronic states, 3 runs (64 to 78 atoms): 16 to 310 s each on 16 vCPUs (AMD EPYC).", "r²SCAN+rVV10 single point on a slab in our DFT code, with a search for lower electronic states, 2 runs (64 to 78 atoms): 130 to 168 s each on 16 vCPUs (AMD EPYC).", "optB88-vdW single point on a slab in our DFT code, with a search for lower electronic states, 2 runs (64 to 78 atoms): 32 to 69 s each on 16 vCPUs (AMD EPYC).", "RPBE single point on a slab in our DFT code, with a search for lower electronic states, 2 runs (64 to 78 atoms): 24 to 41 s each on 16 vCPUs (AMD EPYC).", "searches for saddles and their ends with a learned potential, and not DFT (78 atoms): 19 s on one shared H100.", "rev-vdW-DF2 force constants of an adsorbate by finite differences in our DFT code, 3 runs (78 atoms): 448 to 603 s each on 16 vCPUs (AMD EPYC)."]}